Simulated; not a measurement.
{"formula": "Mg2Ti3O8", "space_group": "P6_3mc", "property": "point defect", "of": {"defect": "interstitial Mg"}, "method": {"name": "HSE06 supercell at one k-point, with the atoms held where r²SCAN left them after a search in PBEsol, and corrected for its size", "program": "VASP 6.6.1, with our DFT code for the band gap and the permittivities, and pydefect 0.10.1 for the correction"}, "notes": ["Charges from +2 to 0 were calculated, in a supercell of 78 atoms whose images lie 10.2 Å apart. There, at one mean-value k-point, away from Γ, VASP relaxed six defect structures with PBEsol, and then, with r²SCAN, the best at each charge that the defect held. A relaxation stops, often at its first step in the second functional, once it is predicted to gain under 4 meV more in the first or 8 meV in the second, and that gain is counted. One that runs out of steps may have up to 50 meV left. The size correction (after Kumagai and Oba) uses a static permittivity of 8 to 83 by axis.", "Only its likeliest places were calculated, so a lower one may have been missed. Only the nearest neighbours are listed, so longer bonds may be left out.", "In such a compound of Ti, HSE06's gap may be too wide as well as too narrow, and the levels' depths err with it.", "The remaining notes are on the crystal's structure and ground state.", "In a wide-gap oxide of Ti, V, Nb, Ta, Mo or W, the gap in r²SCAN is typically 0 to 15% below the measured edge of absorption, by our tests."], "caution": "Some of these results are doubtful; see the notes after them.", "structure": {"cell": {"a": 5.915, "c": 9.341}, "sites": [["Mg", "2b", "1/3", "2/3", 0], ["Mg", "2b", "1/3", "2/3", 0.3931], ["Ti", "6c", 0.1628, 0.8372, 0.6726], ["O", "2a", 0, 0, 0.0649], ["O", "2b", "1/3", "2/3", 0.7856], ["O", "6c", 0.1634, 0.8366, 0.2713], ["O", "6c", 0.4811, 0.5189, 0.5503]], "relaxed_in": "r²SCAN", "starting_structure": "a calculated one from the Materials Project"}, "values": {"host_band_gap_eV": 4.39, "stable_charges": null, "transition_levels": [{"charges": "+2/+1", "above_valence_band_eV": null, "below_conduction_band_eV": null}, {"charges": "+1/0", "above_valence_band_eV": null, "below_conduction_band_eV": null}]}, "ground_state": {"method": "r²SCAN", "program": "our DFT code", "energy_above_hull_meV_per_atom": 48, "magnetic_order": "none"}, "notes_on_the_results": {"notes": ["VASP then ran HSE06 on two of the defect's structures and on the perfect cell, with the atoms held. Those are the states that were stable in r²SCAN or might become so, and the hybrid hasn't tested any other charge. The valence-band top is the perfect cell's highest level, moved by r²SCAN's step from its k-point to the true top, and the gap of 4.4 eV is HSE06's by our DFT code.", "The study in r²SCAN has these doubts. An electron traps itself beside it by 0.63 eV, and in the perfect crystal by 0.52 eV, so the defect hardly binds it, and the energy and levels at a charge of +1 aren't counted. The hybrid ran only on its structures, so a level beside a charge of +1 isn't settled here either.", "A carrier is widely spread in the hybrid. In so small a cell its exchange with itself and the size correction then make its level too deep, so that isn't settled.", "As the Fermi level rises through the gap, the defect's charge seems to go from +2 to +1, then 0. (+2/+1) isn't settled, and came out 3.99 eV above the valence-band top and 0.40 eV below the conduction-band bottom. (+1/0) isn't settled: at a charge of 0, a further electron may well be held like the one before it, but this method can't show by how much. It isn't known whether the defect can turn negative.", "Counting from the valence-band top, the study from r²SCAN's energies, in the same gap, has (+2/+1) at 3.76 eV; (+1/0) not settled. That study's energy at a charge of +1 isn't plain r²SCAN's, whose self-interaction tends to spread a carrier. The trapped electron's energy is taken from its orbital, as calculated in the same structure without that carrier. Not all of that study's levels are settled.", "At a charge of +2, it has 4 O at 1.81 to 1.94 Å. At a charge of +1, with one unpaired electron and 75% of the atoms' spin on two Ti, it has 4 O at 1.81 to 1.93 Å.", "At a charge of +1 a carrier has a wide orbital, which in so small a cell gains up to 0.15 eV too much by exchange with itself, so it may be bound that much less. With self-interaction taken out, the study in r²SCAN traps an electron 0.63 eV from the conduction-band bottom, at a charge of +1. Methods can differ by half an eV or more on such a carrier, even on one structure.", "The remaining notes are on the crystal's structure and ground state.", "Learned potentials relaxed some other structures of this formula and put them higher, and DFT didn't calculate them, so one may still be lower."], "on_the_method": {"known_error": "This sort of defect wasn't checked systematically, but donors' levels deeper than 0.1 eV were 0.3 eV from measured ones on average, and anion vacancies' 0.5 eV."}}, "run_times": {"this_property": ["Our DFT code, r²SCAN single point (26 atoms, 48 k-points): 7 s on 4 vCPUs (Intel Xeon 6975P-C).", "Our DFT code, HSE06 single point with band energies (26 atoms, 32 k-points, bands at 1 k-point): 62 s on 16 vCPUs (AMD EPYC).", "Our DFT code, r²SCAN single point with band energies (26 atoms, 75 k-points, bands at 4 k-points): 15 s on 4 vCPUs (Intel Xeon 6975P-C).", "Our DFT code, r²SCAN DFPT Γ-point phonons, permittivity and Born charges with their ground state (26 atoms, 48 k-points, further k-points of its own for the field's response): 72 s on 16 vCPUs (AMD EPYC).", "pydefect, finite-size charge corrections, 14 runs: 2 to 4 s each on 4 vCPUs, summing to 37 s.", "Its runs, timed or not, include those on the perfect crystal, and the semilocal search for the defect's structures."]}}